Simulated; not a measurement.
{"formula": "Li6FeCl8", "space_group": "I4/mmm", "property": "electric field gradients and quadrupole couplings", "method": {"name": "r²SCAN+U (U = 2.5 eV on Fe)", "program": "dft", "known_error": "In our tests on 74 crystals, none a known magnet or with a U, 83 quadrupole couplings lay typically 10% from the measured ones, but small ones can be far off, and in four salts with nearly degenerate d orbitals Fe's Mössbauer splittings were mostly 1.6 to 3 times too large."}, "notes": ["The gradients are for atoms at rest. Vzz is the tensor's principal value of largest size. A coupling is the size of eQVzz/h, for the isotope's tabulated quadrupole moment Q (Stone, IAEA, INDC(NDS)-0833, 2021). A site's number counts its element's sites in the structure's order.", "The gradients are those of the magnetic state, whose order, uneven filling of the orbitals or slight distortion can give a site a gradient or an asymmetry that the structure's symmetry forbids. Where it makes a site's atoms differ, the largest is given. An NQR line leaves out the hyperfine field of that order, which would split it.", "The remaining notes are on the crystal's structure and ground state.", "In our tests on five chlorides and bromides, the gap in r²SCAN with a U was up to 1.5 eV too narrow.", "r²SCAN+U can choose the wrong magnetic order, or give one to a crystal that really has none.", "With a U, an order of the d orbitals can distort a crystal far more than it really does."], "caution": "The crystal's structure or ground state is in some doubt; see the notes after the results.", "values": {"sites": {"Li1": {"Vzz_1e21_V_per_m2": -0.008, "asymmetry": 0.24, "isotope": "7Li", "quadrupole_coupling_size_MHz": 0.0073, "highest_NQR_line_MHz": 0.0037}, "Li2": {"Vzz_1e21_V_per_m2": 0.01, "asymmetry": 0.73, "isotope": "7Li", "quadrupole_coupling_size_MHz": 0.0094, "highest_NQR_line_MHz": 0.0051}, "Fe": {"Vzz_1e21_V_per_m2": 20.4, "asymmetry": 0.05}, "Cl1": {"Vzz_1e21_V_per_m2": -0.14, "asymmetry": 0.31, "Vzz_axis": "at right angles to c", "isotope": "35Cl", "quadrupole_coupling_size_MHz": 0.277, "highest_NQR_line_MHz": 0.141}, "Cl2": {"Vzz_1e21_V_per_m2": 1.91, "asymmetry": 0.54, "Vzz_axis": "along c (towards a neighbouring Fe)", "isotope": "35Cl", "quadrupole_coupling_size_MHz": 3.77, "highest_NQR_line_MHz": 1.98}, "Cl3": {"Vzz_1e21_V_per_m2": 2.38, "asymmetry": 0.25, "Vzz_axis": "at right angles to c (towards a neighbouring Fe)", "isotope": "35Cl", "quadrupole_coupling_size_MHz": 4.7, "highest_NQR_line_MHz": 2.37}}}, "structure": {"cell": {"a": 7.243, "c": 10.289}, "sites": [["Li", "4c", 0, 0.5, 0], ["Li", "8f", 0.25, 0.25, 0.25], ["Fe", "2a", 0, 0, 0], ["Cl", "4d", 0, 0.5, 0.25], ["Cl", "4e", 0, 0, 0.2433], ["Cl", "8h", 0.242, 0.242, 0]], "relaxed_in": "r²SCAN+U (U = 2.5 eV on Fe)", "starting_structure": "a calculated one from the Materials Project"}, "ground_state": {"method": "r²SCAN+U", "program": "dft", "energy_above_hull_meV_per_atom": 2, "magnetic_order": "antiferromagnetic"}, "notes_on_the_results": {"notes": ["By Löwdin's projections, Cl1's p orbital along the axis of Vzz holds 1.92 electrons, and the two across it 1.92 each on average; Cl2's p orbital along the axis of Vzz holds 1.88 electrons, and the two across it 1.92 each on average; Cl3's p orbital along the axis of Vzz holds 1.87 electrons, and the two across it 1.92 each on average. These counts move charge from anions to cations, so they compare only between sites with like neighbours, and to about 0.03 electron. In our tests an imbalance of under 0.2 electron followed the gradient poorly.", "The remaining notes are on the crystal's structure and ground state.", "The crystal's structure is within 0.1 Å of space group Fm-3m.", "The crystal's relaxation began in space group Fm-3m with 15 atoms in the primitive cell, and didn't keep that symmetry.", "The spins lie 7.2 Å or more apart and hardly couple, so they would be paramagnetic at all but the lowest temperatures.", "The electrons with a U may settle in several states, and this is the lowest that a search found in this cell."]}, "run_times": {"this_property": ["r²SCAN+U single point with electric field gradients (30 atoms, 72 k-points, spin-polarised): 36 s on 16 vCPUs (AMD EPYC).", "r²SCAN+U single point (30 atoms, 72 k-points, spin-polarised): 37 s on 16 vCPUs (AMD EPYC).", "Together these used 19 vCPU-minutes."]}}